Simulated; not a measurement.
{"material": "amorphous SiO₂/largely crystalline HfO₂ with an oxide layer of 50% Ca and 50% Na", "family": "dipole layers between amorphous silica and largely crystalline hafnia", "design": {"dopant": "Na", "codopant": "Ca", "share": 50}, "added_cations_1e14_per_cm2": {"Ca": 3.63, "Na": 3.63}, "method": "Learned potentials made this structure. NEP89 quenched the two films, and PET-MAD relaxed them, and then, with every mass set to 25 u, melted the middle of the stack at 5000 K, held it at 3200 K for 4.5 ps, cooled it to 1400 K in 9 ps and then to 100 K, and relaxed it. r²SCAN at 500 eV (PAW, Γ point, dipole correction) then relaxed it for up to 12 steps, towards 0.12 eV/Å. Atoms tagged 0 stayed where the potentials put them, and those tagged 2 moved as one body. The undoped stacks' and crystalline oxides' values were calculated beforehand in the DFT code, with the same PAW files. A threshold shift is the vacuum step of a blank, which is the same stack with a layer of HfO₂, less this stack's.", "check_against_measurements": "This method missed its check: for six elements, differences between mean shifts were 0.32 V off, where 0.25 was allowed and predicting no change gives 0.44. That supports a large change's direction, and not its size. The other quantities are unchecked. No measured shift was compared for Ca. No measured shift was compared for Na.", "limits": "There is no silicon channel, gate metal or fixed charge, and the layer was put at the interface by hand. The potentials have no explicit long-range electrostatics. PET-MAD's energies favour large dipoles more than r²SCAN's do, so it probably exaggerates differences between layers. The slab's free faces can set its gap. The melt's height is fixed by an assumed volume for each oxide, which the added thickness mostly repeats.", "note": "This is one small glass. Its step scatters from glass to glass by 0.6 to 1.2 V, depending on the layer, so only the mean of many is a prediction. A state's shares are as the DFT code divides it among the atoms, and another division would give other shares.", "zero_of_the_shifts": "The blank only adds HfO₂ to HfO₂, which should shift nothing, yet its vacuum step lies 0.26 ± 0.05 V from that of the stack with no layer, for an unknown cause. So the zero of these shifts is unsure by about that much, and those from the blank were mostly more negative than the measured ones.", "threshold_shift_of_all_cells_V": {"mean": -1.185, "standard_error": 0.087, "cells": 128, "mean_from_the_stack_with_no_layer": -0.92}, "r2SCAN": {"vacuum_step_hafnia_less_silica_eV": 1.208, "slab_gap_eV": 3.66, "highest_filled_state_shares": {"Si": 0.0, "O": 0.93, "Hf": 0.06, "Na": 0.0, "Ca": 0.0}, "lowest_empty_state_shares": {"Si": 0.24, "O": 0.65, "Hf": 0.01, "Na": 0.05, "Ca": 0.05}, "threshold_shift_V": -1.605, "largest_force_left_eV_per_angstrom": 0.085, "dopants": {"Ca": {"effective_coordination_number": 5.53, "oxygen_bond_angstrom": 2.368, "share_of_its_oxygens_on_Si": 0.68, "share_of_its_oxygens_on_Hf": 0.5}, "Na": {"effective_coordination_number": 4.7, "oxygen_bond_angstrom": 2.389, "share_of_its_oxygens_on_Si": 0.95, "share_of_its_oxygens_on_Hf": 0.3}}, "Si_O_Si_bridges": 37, "oxygens_on_one_Si": 22, "O_O_bonds": 0}, "structure_from_the_learned_potentials": {"cell_angstrom": [10.5, 10.5, 29.0], "elements": "Si O O Si Si Si Si O O Si Si O Si O O O O O O Si O O Si O O O O Si O Si O Si O O O O O O Si O O O Si O Si O Si Si O Si O Si Si O O Si O O O O O O O Si O Si O O O O O O O O O O Hf O O O O O O Hf Hf O Hf Hf Hf Hf O Hf O O Hf Hf Hf O O O O O O Hf Hf O O O O O O O Hf O O Hf O O O O O Hf O Hf O O O O O O O Hf O Hf O Hf Hf O O O Hf O Hf Hf Na Na O O Ca O Ca Ca O Ca Na O O Na", "tags": "11100111110010101000110110011010100010101011100001110010100110110111010111121121121111111211121121112122112111212211122121112212122112112111221111111111111111", "positions_angstrom": [[7.114, 1.264, 12.378], [3.384, 5.306, 10.103], [3.868, 9.177, 12.825], [3.596, 3.694, 6.457], [5.059, 10.08, 8.276], [5.438, 3.905, 14.145], [10.303, 4.703, 14.924], [7.789, 0.642, 11.007], [7.81, 2.654, 12.838], [3.176, 10.066, 14.003], [6.963, 6.134, 8.044], [6.933, 4.547, 8.334], [9.222, 10.361, 10.953], [4.485, 0.013, 5.066], [4.086, 4.296, 14.941], [4.47, 0.942, 7.58], [4.268, 0.391, 14.804], [0.477, 1.61, 7.723], [4.698, 9.013, 7.129], [1.615, 8.083, 6.915], [9.969, 5.013, 16.498], [10.316, 5.93, 9.151], [4.222, 6.594, 6.409], [8.803, 4.029, 10.138], [9.115, 6.254, 11.368], [10.227, 4.294, 7.066], [6.672, 10.283, 8.443], [4.651, 7.782, 13.309], [3.594, 2.626, 16.917], [5.058, 1.201, 6.063], [6.052, 2.61, 14.879], [3.952, 9.093, 5.665], [9.966, 10.494, 9.541], [4.401, 7.62, 5.129], [2.312, 8.982, 5.706], [0.42, 6.954, 6.843], [6.639, 1.56, 18.688], [8.428, 6.353, 7.341], [3.055, 3.952, 9.367], [5.656, 6.439, 7.152], [3.495, 6.901, 14.1], [4.059, 3.789, 8.004], [5.068, 2.817, 11.26], [3.68, 2.723, 10.406], [7.582, 3.429, 9.273], [4.502, 2.638, 5.612], [7.608, 0.792, 7.544], [0.862, 3.185, 7.541], [8.03, 2.126, 8.415], [9.17, 7.61, 12.228], [7.399, 0.348, 13.669], [10.036, 5.106, 10.55], [9.959, 5.845, 7.582], [2.048, 3.235, 6.44], [8.748, 8.799, 11.192], [10.395, 0.1, 7.977], [6.646, 6.864, 9.458], [1.39, 3.783, 8.967], [3.802, 5.15, 5.808], [5.726, 8.163, 14.411], [10.146, 0.355, 12.148], [8.996, 0.065, 7.115], [8.997, 5.07, 14.018], [3.881, 4.219, 16.599], [0.916, 9.347, 7.716], [7.811, 6.079, 14.386], [6.346, 3.299, 10.377], [4.473, 9.563, 9.658], [6.688, 1.162, 6.228], [1.074, 5.608, 14.532], [2.917, 7.122, 7.324], [0.669, 4.623, 11.473], [3.973, 2.443, 19.778], [1.597, 3.188, 19.088], [10.373, 8.172, 13.133], [6.771, 0.314, 23.934], [9.205, 6.646, 17.568], [2.106, 0.507, 13.229], [8.701, 6.09, 22.294], [7.903, 6.75, 15.817], [9.649, 0.248, 15.073], [9.965, 4.05, 21.552], [6.737, 10.473, 16.612], [2.749, 1.327, 18.526], [2.09, 7.046, 15.567], [6.439, 5.229, 14.083], [5.218, 1.191, 16.273], [5.712, 5.654, 19.05], [0.212, 2.403, 20.526], [5.299, 5.89, 22.803], [9.398, 10.354, 19.16], [5.692, 2.207, 20.854], [6.353, 3.837, 19.723], [3.612, 9.482, 22.762], [7.485, 10.187, 18.52], [10.31, 6.014, 20.976], [7.638, 7.668, 21.588], [3.307, 7.764, 20.157], [0.373, 7.701, 16.556], [5.37, 7.264, 17.992], [6.684, 4.892, 23.777], [8.224, 2.606, 16.475], [0.404, 7.591, 22.058], [5.531, 9.933, 22.743], [4.385, 8.873, 18.71], [9.02, 7.554, 20.092], [7.445, 2.757, 21.844], [6.116, 6.381, 20.937], [10.357, 3.067, 14.8], [2.895, 7.895, 17.39], [2.023, 2.553, 21.678], [0.9, 8.529, 19.223], [2.776, 0.625, 21.506], [6.097, 7.961, 22.914], [8.697, 8.72, 17.406], [0.167, 9.511, 17.709], [7.765, 5.445, 18.314], [6.417, 0.346, 21.126], [4.657, 4.177, 21.78], [9.367, 2.828, 19.046], [3.545, 6.622, 23.306], [2.988, 4.017, 20.723], [3.674, 5.304, 19.256], [0.419, 10.02, 13.767], [8.58, 9.348, 22.205], [9.924, 0.882, 21.649], [4.108, 0.054, 17.501], [8.936, 2.477, 23.883], [1.185, 0.692, 17.268], [1.872, 5.716, 21.271], [4.492, 1.368, 22.33], [2.194, 6.626, 18.786], [3.686, 10.41, 19.895], [8.213, 1.006, 22.764], [2.081, 9.114, 14.83], [10.263, 9.415, 20.901], [8.338, 4.133, 22.979], [5.342, 4.566, 17.204], [1.333, 0.773, 19.899], [6.294, 9.016, 19.466], [2.495, 7.749, 22.061], [1.49, 9.68, 21.81], [7.659, 3.316, 18.288], [8.566, 1.977, 14.662], [5.432, 6.609, 15.95], [6.522, 9.028, 10.677], [5.511, 1.384, 11.902], [2.687, 5.355, 16.826], [6.767, 5.612, 11.447], [0.259, 5.942, 18.923], [4.307, 7.23, 9.734], [7.606, 9.056, 15.141], [7.909, 7.285, 13.246], [0.241, 2.887, 17.208], [2.454, 5.177, 12.573], [5.156, 7.139, 11.904], [4.984, 3.848, 12.536], [3.289, 0.334, 11.137]]}, "structure_after_r2SCAN": {"cell_angstrom": [10.5, 10.5, 29.0], "elements": "Si O O Si Si Si Si O O Si Si O Si O O O O O O Si O O Si O O O O Si O Si O Si O O O O O O Si O O O Si O Si O Si Si O Si O Si Si O O Si O O O O O O O Si O Si O O O O O O O O O O Hf O O O O O O Hf Hf O Hf Hf Hf Hf O Hf O O Hf Hf Hf O O O O O O Hf Hf O O O O O O O Hf O O Hf O O O O O Hf O Hf O O O O O O O Hf O Hf O Hf Hf O O O Hf O Hf Hf Na Na O O Ca O Ca Ca O Ca Na O O Na", "tags": "11100111110010101000110110011010100010101011100001110010100110110111010111121121121111111211121121112122112111212211122121112212122112112111221111111111111111", "positions_angstrom": [[7.094, 1.281, 12.304], [3.395, 5.31, 10.078], [3.816, 9.249, 12.811], [3.596, 3.694, 6.457], [5.059, 10.08, 8.276], [5.377, 3.924, 14.105], [10.196, 4.764, 14.882], [7.781, 0.664, 10.935], [7.757, 2.678, 12.768], [3.136, 10.167, 13.99], [6.963, 6.134, 8.044], [6.933, 4.547, 8.334], [9.2, 10.364, 10.928], [4.485, 0.013, 5.066], [3.997, 4.296, 14.859], [4.47, 0.942, 7.58], [4.207, 0.51, 14.782], [0.477, 1.61, 7.723], [4.698, 9.013, 7.129], [1.615, 8.083, 6.915], [9.833, 5.081, 16.445], [10.32, 5.93, 9.146], [4.222, 6.594, 6.409], [8.806, 4.03, 10.121], [9.121, 6.264, 11.346], [10.227, 4.294, 7.066], [6.672, 10.283, 8.443], [4.557, 7.826, 13.278], [3.452, 2.714, 16.891], [5.058, 1.201, 6.063], [6.037, 2.664, 14.853], [3.952, 9.093, 5.665], [9.989, 10.483, 9.534], [4.401, 7.62, 5.129], [2.312, 8.982, 5.706], [0.42, 6.954, 6.843], [6.38, 1.647, 18.33], [8.428, 6.353, 7.341], [3.048, 3.953, 9.365], [5.656, 6.439, 7.152], [3.39, 6.949, 14.044], [4.059, 3.789, 8.004], [5.048, 2.811, 11.225], [3.656, 2.718, 10.379], [7.577, 3.43, 9.276], [4.502, 2.638, 5.612], [7.608, 0.792, 7.544], [0.862, 3.185, 7.541], [8.03, 2.126, 8.415], [9.14, 7.628, 12.197], [7.378, 0.346, 13.568], [10.029, 5.106, 10.551], [9.959, 5.845, 7.582], [2.048, 3.235, 6.44], [8.726, 8.804, 11.14], [10.395, 0.1, 7.977], [6.631, 6.868, 9.45], [1.39, 3.783, 8.967], [3.802, 5.15, 5.808], [5.662, 8.165, 14.36], [10.112, 0.362, 12.124], [8.996, 0.065, 7.115], [8.898, 5.13, 13.961], [3.764, 4.279, 16.521], [0.916, 9.347, 7.716], [7.704, 6.131, 14.321], [6.323, 3.305, 10.346], [4.445, 9.577, 9.646], [6.688, 1.162, 6.228], [0.966, 5.667, 14.491], [2.917, 7.122, 7.324], [0.673, 4.601, 11.448], [3.757, 2.529, 19.754], [1.384, 3.309, 19.032], [10.32, 8.208, 13.117], [6.559, 0.438, 23.869], [9.05, 6.724, 17.517], [2.046, 0.577, 13.199], [8.489, 6.214, 22.229], [7.79, 6.802, 15.745], [9.584, 0.285, 15.046], [9.753, 4.174, 21.487], [6.622, 10.467, 16.456], [2.585, 1.411, 18.461], [1.976, 7.12, 15.519], [6.342, 5.272, 14.011], [5.161, 1.277, 16.327], [5.517, 5.726, 19.012], [-0.009, 2.527, 20.465], [5.087, 6.015, 22.738], [9.227, 10.474, 19.055], [5.463, 2.345, 20.85], [6.173, 3.884, 19.624], [3.399, 9.606, 22.697], [7.335, 10.281, 18.368], [10.096, 6.136, 20.924], [7.426, 7.793, 21.522], [3.122, 7.858, 20.108], [0.241, 7.789, 16.473], [5.208, 7.338, 17.966], [6.471, 5.016, 23.712], [8.186, 2.629, 16.42], [0.191, 7.715, 21.993], [5.319, 10.057, 22.678], [4.215, 8.963, 18.657], [8.81, 7.666, 20.027], [7.233, 2.881, 21.779], [5.92, 6.487, 20.868], [10.256, 3.131, 14.742], [2.735, 7.975, 17.354], [1.811, 2.678, 21.613], [0.709, 8.639, 19.154], [2.563, 0.749, 21.441], [5.885, 8.085, 22.849], [8.548, 8.782, 17.333], [0.008, 9.6, 17.622], [7.593, 5.534, 18.239], [6.204, 0.47, 21.061], [4.445, 4.301, 21.715], [9.122, 2.925, 18.995], [3.332, 6.746, 23.24], [2.764, 4.132, 20.666], [3.488, 5.389, 19.188], [0.38, 10.062, 13.76], [8.368, 9.472, 22.14], [9.712, 1.006, 21.584], [3.967, 0.13, 17.446], [8.724, 2.602, 23.818], [1.039, 0.779, 17.204], [1.66, 5.84, 21.206], [4.279, 1.492, 22.265], [2.01, 6.729, 18.753], [3.472, 10.487, 19.834], [8.001, 1.13, 22.699], [2.042, 9.188, 14.801], [10.056, 9.541, 20.838], [8.125, 4.257, 22.914], [5.234, 4.624, 17.124], [1.143, 0.91, 19.837], [6.135, 9.167, 19.36], [2.282, 7.873, 21.996], [1.278, 9.804, 21.745], [7.458, 3.435, 18.159], [8.495, 2.007, 14.615], [5.35, 6.675, 15.934], [6.429, 9.053, 10.814], [5.49, 1.368, 11.826], [2.605, 5.441, 16.718], [6.708, 5.651, 11.444], [0.077, 6.05, 18.872], [4.279, 7.245, 9.732], [7.544, 9.085, 15.051], [7.824, 7.309, 13.148], [0.053, 2.95, 17.175], [2.389, 5.107, 12.694], [5.084, 7.19, 11.87], [4.952, 3.837, 12.492], [3.218, 0.351, 11.126]]}, "run_times": ["melt and quench of 2 cells with the learned potential PET-MAD, 64 runs (158 atoms): 2,185 to 5,118 s each on 4 vCPUs (AMD EPYC, Intel Xeon).", "r²SCAN relaxation, 128 runs (158 atoms): 114 to 1,376 s each on 16 vCPUs (AMD EPYC, Intel Xeon).", "HSE06 single point, 4 runs (158 atoms): 381 to 628 s each on 16 vCPUs (AMD EPYC)."]}